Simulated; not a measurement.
{"formula": "CaBiO3", "space_group": "Pnma", "property": "Bader charges", "method": {"name": "r²SCAN, with Bader's analysis of the density", "program": "our DFT code", "known_error": "In our tests on over 100 crystals, our DFT code's and VASP's mean charges of an element differed by 0.01 e in the median, and by about 0.3 e at most, in perchlorates, where our DFT code's match a calculation with all the electrons."}, "notes": ["A Bader charge is not an oxidation state: in a salt it's usually smaller, and in an alloy it also counts how the atoms share the space.", "Our own script averages the atoms' charges, and gives any maximum of the density on a bond between two like atoms of a non-metal or metalloid to those atoms.", "Electrons between the atoms, as in an electride, count as an atom's unless the density has a maximum there.", "The values leave out spin–orbit coupling."], "caution": "The crystal's structure or ground state is in some doubt; see the notes after the results.", "structure": {"cell": {"a": 5.975, "b": 8.622, "c": 5.752}, "sites": [["Ca", "4a", 0, 0, 0], ["Bi", "4c", 0.0279, 0.25, 0.4923], ["O", "4c", 0.3896, 0.25, 0.6687], ["O", "8d", 0.1698, 0.5824, 0.6645]], "relaxed_in": "r²SCAN", "starting_structure": "a calculated one from the Materials Project"}, "values": {"mean_charges_e": {"Ca": 1.6, "Bi": 2.08, "O": -1.22}, "mean_basin_volumes_Å3": {"Ca": 11.5, "Bi": 17.4, "O": 15.1}}, "ground_state": {"method": "r²SCAN", "program": "our DFT code", "energy_above_hull_meV_per_atom": 132, "magnetic_order": "none"}, "notes_on_the_results": {"notes": ["The remaining notes are on the crystal's structure and ground state.", "The crystal lies 132 meV per atom above another structure of this formula, one from OQMD in space group R3.", "The ground state's bands, in r²SCAN, touch or overlap only slightly, and that functional can close a real gap."]}, "run_times": {"this_property": ["Our DFT code, r²SCAN single point with Bader charges (20 atoms, 288 k-points): 17 s on 16 vCPUs (Intel Xeon)."]}}